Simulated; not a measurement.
{"formula": "Au2GeTe3", "space_group": "Cmc2_1", "property": "Bader charges", "method": {"name": "r²SCAN+rVV10, with Bader's analysis of the density", "program": "our DFT code", "known_error": "In our tests on over 100 crystals, our DFT code's and VASP's mean charges of an element differed by 0.01 e in the median, and by about 0.3 e at most, in perchlorates, where our DFT code's match a calculation with all the electrons."}, "notes": ["Sites are numbered by element in the order of the structure's list, and are given only where an element's atoms differ by 0.05 e or more.", "A Bader charge is not an oxidation state: in a salt it's usually smaller, and in an alloy it also counts how the atoms share the space.", "Our own script averages the atoms' charges, and gives any maximum of the density on a bond between two like atoms of a non-metal or metalloid to those atoms.", "Electrons between the atoms, as in an electride, count as an atom's unless the density has a maximum there.", "The values leave out spin–orbit coupling."], "caution": "The crystal's structure or ground state is in some doubt; see the notes after the results.", "structure": {"cell": {"a": 13.098, "b": 7.562, "c": 7.243}, "sites": [["Au", "8b", 0.164, 0.1666, 0], ["Ge", "4a", 0, 0.3368, 0.4723], ["Te", "4a", 0, 0.3308, 0.8472], ["Te", "8b", 0.1647, 0.1718, 0.3714]], "relaxed_in": "r²SCAN+rVV10", "starting_structure": "a calculated one from the Alexandria database"}, "values": {"mean_charges_e": {"Au": -0.26, "Ge": 0.4, "Te": 0.04}, "charges_of_unlike_sites_e": {"Te1": -0.01, "Te2": 0.06}, "mean_basin_volumes_Å3": {"Au": 28.8, "Ge": 21.7, "Te": 33.3}}, "ground_state": {"method": "r²SCAN+rVV10", "program": "our DFT code", "energy_above_hull_meV_per_atom": 114, "magnetic_order": "none"}, "notes_on_the_results": {"notes": ["The remaining notes are on the crystal's structure and ground state.", "Another structure of this formula, one built by analogy with a form of Cu₂GeTe₃, in space group Imm2, lies 16 meV per atom below the crystal.", "The ground state's bands, in r²SCAN+rVV10, touch or overlap only slightly, and that functional can close a real gap.", "Spin–orbit coupling takes the ground state's density of states at the Fermi level from 0.04 to 0.09 per eV per atom."]}, "run_times": {"this_property": ["Our DFT code, r²SCAN+rVV10 single point with Bader charges (12 atoms, 256 k-points): 69 s on 16 vCPUs (Intel Xeon)."]}}